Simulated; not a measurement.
{"formula": "Mg4AgZn", "space_group": "I422", "property": "Bader charges", "method": {"name": "r²SCAN, with Bader's analysis of the density", "program": "our DFT code", "known_error": "In our tests on over 100 crystals, our DFT code's and VASP's mean charges of an element differed by 0.01 e in the median, and by about 0.3 e at most, in perchlorates, where our DFT code's match a calculation with all the electrons."}, "notes": ["A Bader charge is not an oxidation state: in a salt it's usually smaller, and in an alloy it also counts how the atoms share the space.", "Our own script averages the atoms' charges, and gives any maximum of the density on a bond between two like atoms of a non-metal or metalloid to those atoms.", "Electrons between the atoms, as in an electride, count as an atom's unless the density has a maximum there."], "values": {"mean_charges_e": {"Mg": 1.17, "Ag": -2.6, "Zn": -2.07}, "mean_basin_volumes_Å3": {"Mg": 11.1, "Ag": 40.0, "Zn": 34.9}}, "structure": {"cell": {"a": 6.698, "c": 5.32}, "sites": [["Mg", "8j", 0.1623, 0.6623, 0.25], ["Ag", "2a", 0, 0, 0], ["Zn", "2b", 0, 0, 0.5]], "relaxed_in": "r²SCAN", "starting_structure": "a calculated one from the Alexandria database"}, "ground_state": {"method": "r²SCAN", "program": "our DFT code", "energy_above_hull_meV_per_atom": 22, "magnetic_order": "none"}, "run_times": {"this_property": ["Our DFT code, r²SCAN single point with Bader charges (6 atoms, 9×9×9 k-mesh): 19 s on 4 vCPUs (AMD EPYC)."]}}